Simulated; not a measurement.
{"formula": "InSn3", "space_group": "I4/mmm", "property": "optical response and colour of a metal", "method": {"name": "r²SCAN", "program": "dft", "known_error": "In our tests on 21 metals, its reflectance near 633 nm missed the measured one by 4 percentage points in the median, but by 19 to 28 in copper, TiN and AuAl₂, and in an earlier test by 38 in VN."}, "notes": ["The spectrum is that of independent particles, without local fields or spin–orbit coupling. The free electrons' damping isn't calculated, but taken as 0.1 eV. The transitions between bands are smeared by 0.1 eV, and their lifetimes, which would smooth peaks and dips, are left out.", "A reflectance is a flat surface's at normal incidence, and the colour is that of its mirror reflection in daylight. They and ε are means over polarisations. The film is free-standing and has that mean ε, and the sunlight is AM1.5G. The sphere is far smaller than the wavelength, and a value for a range is a mean over photon energy. The dip is the lowest clear local minimum from 390 to 750 nm, and its place is only rough.", "The lowest plasmon is taken as the first energy at which ε₁ rises through zero with an ε₂ under 2, or under 5 if that zero is sharp. The strongest peak of energy loss can lie far higher. Over 8 eV ε₁ often grazes zero, so the plasmon can be many eV wide, and another zero could have counted. Its energy hasn't been tested against measurement.", "The remaining notes are on the crystal's structure and ground state.", "r²SCAN puts grey tin, the reference for Sn, about 0.1 eV per atom too far below white tin, the metal (against the real difference in Mehl et al., arXiv:2010.07168). So a metal's formation energy can be about 0.1 eV too high for each Sn atom, as our fit to measured intermetallics also finds, with a wide scatter. That changes its energy above the hull only where elemental Sn is a competing phase."], "values": {"unscreened_plasma_energy_of_free_electrons_eV": 10.17, "least_unscreened_plasma_energy_over_polarisations_eV": 10.05, "polarisation_of_plasmon_and_onset": "none, as they are those of the mean ε", "lowest_plasmon_eV": 12.72, "interband_onset_eV": null, "reflectance_percent": {"450 nm": 87, "550 nm": 86, "633 nm": 81, "650 nm": 80}, "permittivity_at_633_nm": {"ε1": -36, "ε2": 36}, "dip_in_reflectance": {"wavelength_nm": 670, "reflectance_percent": 79}, "interband_ε2": {"0.5 eV": 67, "0.75 eV": 63, "1 eV": 37, "1.25 eV": 32, "1.5 eV": 29, "2 eV": 33, "3 eV": 7.5, "5 eV": 1.2}, "plasmonic_quality_−ε1/ε2_at_633_nm": 1.0, "colour_CIELAB": {"L*": 94, "a*": -2, "b*": -1, "C*": 2}, "sunlight_absorbed_by_an_opaque_piece_percent": 13, "daylight_through_a_10_nm_film_percent": 9, "width_of_hyperbolic_range_eV": 0.0, "absorption_of_a_small_sphere_in_water_um2_per_um3": {"400 to 700 nm": 4.2, "700 to 1350 nm": 1.5}, "mean_interband_ε2_from_800_to_2500_nm": 45}, "structure": {"cell": {"a": 5.01, "c": 8.623}, "sites": [["In", "2a", 0, 0, 0], ["Sn", "2b", 0, 0, 0.5], ["Sn", "4d", 0, 0.5, 0.25]], "relaxed_in": "r²SCAN", "starting_structure": "a calculated one from the Alexandria database"}, "ground_state": {"method": "r²SCAN", "program": "dft", "energy_above_hull_meV_per_atom": 171, "magnetic_order": "none"}, "notes_on_the_results": {"notes": ["The free electrons' plasma energy is 10.17 eV (10.2 across c and 10.0 along c). With the transitions between bands, the lowest plasmon lies at 12.72 eV, where the mean ε₁ rises through zero and ε₂, with the free electrons' part, is 0.15.", "The mean ε₂ of the transitions between bands is already over 1 at 0.3 eV, the lowest energy that is looked at, so no onset is given. A clear window, in which it stays under 1 just above the plasmon, is looked for only where the plasmon lies under 5 eV.", "At 633 nm, depending on the polarisation, it reflects 83% across c and 77% along c, a contrast of 7 points by the unrounded values.", "The absorption of a small sphere of it in water has no strong, clear peak between 0.5 and 5 eV, but rises to 47 μm² per μm³ by 5 eV. The sphere's plasmon needs ε₁ near −3.5 and a small ε₂."]}, "run_times": {"this_property": ["r²SCAN single point with independent-particle optics (4 atoms, 600 k-points, 62 bands, k·p interpolation between the k-points): 1.9 min on 4 vCPUs (Intel Xeon)."]}}